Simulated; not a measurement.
{"formula": "Zn3In2S6", "space_group": "P3m1", "property": "shifts of the vibrations at Γ with pressure", "method": {"name": "harmonic modes at Γ, from force constants by displacements in r²SCAN+rVV10, in cells with 1% less and more volume, with the shape and atoms relaxed", "program": "The DFT code, with our own scripts for the modes and their slopes", "known_error": "In our tests on 14 insulators without moments, half of 62 measured slopes, all under 10 cm⁻¹ per GPa, were met within 0.4, and nine in ten within 1.1."}, "notes": ["A Grüneisen parameter is −d ln ν/d ln V, and a slope is that times the frequency over the bulk modulus, both at zero pressure and 0 K.", "Under 50 cm⁻¹ neither a Grüneisen parameter nor a slope counts as a value, since a small error in the forces can change them much.", "In our tests, two codes' Grüneisen parameters differed by up to 0.15 for lines above 170 cm⁻¹, and mostly by up to 0.4 for those from 90 to 150, and none under 90 was compared. For a line near 90 cm⁻¹ that pressure softens fast, they were −5.9 and −4.4.", "Polar modes are taken at their transverse frequencies.", "Wavevectors q are in the reciprocal axes of the conventional cell."], "caution": "Some of these results are doubtful; see the notes after them.", "structure": {"cell": {"a": 3.859, "c": 18.157}, "sites": [["Zn", "1a", 0, 0, 0], ["Zn", "1a", 0, 0, 0.4221], ["Zn", "1b", "1/3", "2/3", 0.5892], ["In", "1b", "1/3", "2/3", 0.1845], ["In", "1c", "2/3", "1/3", 0.7957], ["S", "1a", 0, 0, 0.2401], ["S", "1a", 0, 0, 0.556], ["S", "1a", 0, 0, 0.8764], ["S", "1b", "1/3", "2/3", 0.0461], ["S", "1b", "1/3", "2/3", 0.3847], ["S", "1b", "1/3", "2/3", 0.7232]], "relaxed_in": "r²SCAN+rVV10", "starting_structure": "a calculated one from the Materials Project"}, "values": {"highest_mode_slope_cm-1_per_GPa": 5.7, "highest_mode_gruneisen_parameter": 0.97, "least_gruneisen_parameter_of_modes_from_50_cm-1": -0.2, "modes": [{"frequency_cm-1": 32, "symmetry": "E", "allowed_in": "Raman and infrared", "gruneisen_parameter": null, "slope_cm-1_per_GPa": null, "kinetic_energy_and_motion": "In 50%, S 26%, Zn 24%"}, {"frequency_cm-1": 37, "symmetry": "E", "allowed_in": "Raman and infrared", "gruneisen_parameter": null, "slope_cm-1_per_GPa": null, "kinetic_energy_and_motion": "Zn 43%, S 30%, In 27%"}, {"frequency_cm-1": 50, "symmetry": "E", "allowed_in": "Raman and infrared", "gruneisen_parameter": null, "slope_cm-1_per_GPa": null, "kinetic_energy_and_motion": "Zn 45%, In 32%, S 23%"}, {"frequency_cm-1": 63, "symmetry": "E", "allowed_in": "Raman and infrared", "gruneisen_parameter": -0.2, "slope_cm-1_per_GPa": -0.2, "kinetic_energy_and_motion": "Zn 68%, S 27%"}, {"frequency_cm-1": 84, "symmetry": "A1", "allowed_in": "Raman and infrared", "gruneisen_parameter": 3.0, "slope_cm-1_per_GPa": 3.8, "kinetic_energy_and_motion": "Zn 41%, In 30%, S 29%"}, {"frequency_cm-1": 94, "symmetry": "A1", "allowed_in": "Raman and infrared", "gruneisen_parameter": 1.3, "slope_cm-1_per_GPa": 1.8, "kinetic_energy_and_motion": "In 50%, S 28%, Zn 23%"}, {"frequency_cm-1": 143, "symmetry": "A1", "allowed_in": "Raman and infrared", "gruneisen_parameter": 2.2, "slope_cm-1_per_GPa": 4.6, "kinetic_energy_and_motion": "Zn 75%"}, {"frequency_cm-1": 176, "symmetry": "E", "allowed_in": "Raman and infrared", "gruneisen_parameter": 1.27, "slope_cm-1_per_GPa": 3.3, "kinetic_energy_and_motion": "S 91%"}, {"frequency_cm-1": 184, "symmetry": "A1", "allowed_in": "Raman and infrared", "gruneisen_parameter": 1.01, "slope_cm-1_per_GPa": 2.7, "kinetic_energy_and_motion": "Zn 56%, In 32%"}, {"frequency_cm-1": 209, "symmetry": "A1", "allowed_in": "Raman and infrared", "gruneisen_parameter": 1.4, "slope_cm-1_per_GPa": 4.3, "kinetic_energy_and_motion": "S 58%, Zn 39%"}, {"frequency_cm-1": 225, "symmetry": "E", "allowed_in": "Raman and infrared", "gruneisen_parameter": 1.05, "slope_cm-1_per_GPa": 3.5, "kinetic_energy_and_motion": "S 78%, In 21%"}, {"frequency_cm-1": 240, "symmetry": "E", "allowed_in": "Raman and infrared", "gruneisen_parameter": 2.13, "slope_cm-1_per_GPa": 7.5, "kinetic_energy_and_motion": "S 73%, Zn 26%; stretches Zn–S"}, {"frequency_cm-1": 253, "symmetry": "A1", "allowed_in": "Raman and infrared", "gruneisen_parameter": 1.29, "slope_cm-1_per_GPa": 4.8, "kinetic_energy_and_motion": "S 86%"}, {"frequency_cm-1": 270, "symmetry": "A1", "allowed_in": "Raman and infrared", "gruneisen_parameter": 1.68, "slope_cm-1_per_GPa": 6.7, "kinetic_energy_and_motion": "S 91%"}, {"frequency_cm-1": 283, "symmetry": "E", "allowed_in": "Raman and infrared", "gruneisen_parameter": 1.43, "slope_cm-1_per_GPa": 6.0, "kinetic_energy_and_motion": "S 70%, Zn 30%; stretches Zn–S"}, {"frequency_cm-1": 307, "symmetry": "E", "allowed_in": "Raman and infrared", "gruneisen_parameter": 1.46, "slope_cm-1_per_GPa": 6.6, "kinetic_energy_and_motion": "S 71%, Zn 29%; stretches Zn–S"}, {"frequency_cm-1": 312, "symmetry": "E", "allowed_in": "Raman and infrared", "gruneisen_parameter": 1.09, "slope_cm-1_per_GPa": 5.0, "kinetic_energy_and_motion": "S 79%, In 20%"}, {"frequency_cm-1": 322, "symmetry": "A1", "allowed_in": "Raman and infrared", "gruneisen_parameter": 1.2, "slope_cm-1_per_GPa": 5.7, "kinetic_energy_and_motion": "S 83%; stretches Zn–S"}, {"frequency_cm-1": 338, "symmetry": "A1", "allowed_in": "Raman and infrared", "gruneisen_parameter": 1.22, "slope_cm-1_per_GPa": 6.1, "kinetic_energy_and_motion": "S 85%; stretches Zn–S"}, {"frequency_cm-1": 397, "symmetry": "A1", "allowed_in": "Raman and infrared", "gruneisen_parameter": 0.97, "slope_cm-1_per_GPa": 5.7, "kinetic_energy_and_motion": "S 86%; stretches Zn–S"}], "bulk_modulus_GPa": 68, "percent_change_of_axes_for_1_percent_of_volume": {"a": 0.31, "c": 0.38}}, "ground_state": {"method": "r²SCAN+rVV10", "program": "dft", "energy_above_hull_meV_per_atom": 78, "magnetic_order": "none"}, "notes_on_the_results": {"notes": ["Its harmonic spectrum, by frozen waves, has a mode of 16i cm⁻¹ at q = (1/3, 1/3, 1/3), so the crystal may distort at 0 K, and all of this is for the undistorted structure.", "The remaining notes are on the crystal's structure and ground state.", "In r²SCAN+rVV10, a gap as narrow as this crystal's is often half the real one, or less."]}, "run_times": {"this_property": ["r²SCAN+rVV10 relaxation in a fixed cell, 5 runs (11 atoms, 200 k-points): from 6 s (1 step) to 20 s (6 steps) on 16 vCPUs (AMD EPYC), summing to 71 s.", "r²SCAN+rVV10 finite-difference Γ-point phonons with their ground state, 4 runs (11 atoms): from 94 s (200 k-points) to 5.4 min (900 k-points) on 16 vCPUs (AMD EPYC), summing to 17 min.", "Together these used 4.9 vCPU-hours."]}}